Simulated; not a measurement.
{"formula": "Cr2NiPt6", "space_group": "Fmmm", "property": "plasma frequency and Fermi velocity", "method": {"name": "r²SCAN", "program": "The DFT code and BoltzTraP2 26.3.1", "known_error": "In our tests on 28 metals, its plasma frequencies missed the measured ones by 13% in the median and were mostly too high, most of all in the magnets Fe and FeSn, at 1.7 and 2.6 times the measured."}, "notes": ["BoltzTraP2 interpolated the bands from 6825 irreducible k-points. The sums over the Fermi surface are at 300 K, without spin–orbit coupling. The plasma frequency is Drude's, unscreened. All electrons are taken to have one mean free path λ, which isn't calculated. Correlations that make electrons heavier are left out.", "These are the figures of the magnetic order that is given, and can change much with that order.", "The remaining notes are on the crystal's structure and ground state.", "r²SCAN puts the magnetic metals Cr, Fe and Co too low in energy beside many of their compounds, so one that has been made can seem unstable, most of all where that element is among its competing phases.", "r²SCAN can give a metal moments that are too large, or that the real one lacks, and can choose the wrong order."], "structure": {"cell": {"a": 3.875, "b": 11.458, "c": 11.611}, "sites": [["Cr", "8i", 0, 0, 0.3341], ["Ni", "4a", 0, 0, 0], ["Pt", "8h", 0, 0.3422, 0], ["Pt", "16m", 0, 0.1574, 0.1665]], "relaxed_in": "r²SCAN", "starting_structure": "a calculated one from the Alexandria database"}, "values": {"plasma_frequency_eV": 3.72, "rms_fermi_velocity_1e5_m_per_s": 3.31, "resistivity_times_mean_free_path_1e-16_ohm_m2": 13.6, "lowest_plasma_frequency_eV": 3.15, "highest_plasma_frequency_eV": 4.39, "resistivity_times_mean_free_path_along_best_axis_1e-16_ohm_m2": 10.3, "resistivity_times_mean_free_path_along_worst_axis_1e-16_ohm_m2": 16.5}, "ground_state": {"method": "r²SCAN", "program": "dft", "energy_above_hull_meV_per_atom": 3, "magnetic_order": "antiferromagnetic"}, "notes_on_the_results": {"notes": ["The plasma frequency is 4.39 eV along a, 3.51 along c and 3.15 along b, with a root mean square of 3.72. On their own k-mesh, these sums have 0.69 states per eV and atom at the Fermi level.", "The resistivity times λ is 10.3 × 10⁻¹⁶ Ω m² along a, 16.0 along b and 16.5 along c, with a harmonic mean of 13.6."]}, "run_times": {"this_property": ["r²SCAN single point with band energies, 49 runs (18 atoms, 324 k-points, spin-polarised): from 38 s (bands at 66 k-points) to 2.9 min (bands at 311 k-points) on 16 vCPUs, summing to 66 min.", "BoltzTraP2, band interpolation and Boltzmann transport, 5 runs (18 atoms): from 6 s (24 bands, 66 irreducible k-points) to 44 s (28 bands, 2,502 irreducible k-points) on 4 vCPUs (Intel Xeon), summing to 77 s.", "BoltzTraP2, band interpolation and Boltzmann transport (18 atoms, 28 bands, 6,825 irreducible k-points): 3.4 min on 32 vCPUs (AMD EPYC).", "Together these used 20 vCPU-hours."]}}